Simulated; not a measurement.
{"step": "CF3C(O)2CHC(O)O* → CF3C(O)2CHCO* + O*", "face": "Cu(111)", "about": "Part of a network of reactions for the thermal atomic layer deposition of Cu on itself. The slab was cut from the crystal at rev-vdW-DF2's lattice (a = 3.608 Å), and is 6.2 Å thick, with its lowest 50% of atoms held. In rev-vdW-DF2's tests of this slab with Cl, CO and an adatom, a finer k-mesh than the energies' moved an energy of adsorption by up to 0.02 eV (1.4%), a wider cell (where the site was the same) by 0.03 eV (2.2%), and more held layers by 0.04 eV (3.0%), where the percentages are of those energies' mean size.", "method": "Plane-wave PAW DFT in our DFT code. rev-vdW-DF2 made the structures and vibrations, from starts that learned potentials proposed, and r²SCAN+rVV10, optB88-vdW and RPBE are single points on those structures. optB88-vdW is close kin to rev-vdW-DF2, so their agreement shows little, and RPBE has no dispersion, so it binds large fragments too weakly. A star marks what is adsorbed. Each fragment is alone in its cell on a clean face, where a film that grows is crowded and rough. Energies are electronic, with no zero-point energy unless they say so. The slab is Cu100, with its lowest 50 atoms held, in a cell of 1.41 nm² by 25 Å, with a dipole correction. Its k-mesh is 2×2 shifted for structures and 3×3 shifted for energies, which are extrapolated from a Gaussian smearing of 0.2 eV. Each energy had a search for lower electronic states. rev-vdW-DF2's also tested for a magnet, and the other methods have spin only where it found one. Wavenumbers are with the slab held still, so by the reduced mass the stretch of a bond to one of its atoms is too low, by up to about half where that atom is much the lighter. Reactants and products are each at their lowest found, and apart, from runs that aren't among those timed here. Atoms count as bonded within 1.22 times the sum of their covalent radii plus 0.1 Å, and hollows of different stacking aren't told apart.", "search": "The learned potential PET-MAD began 18 scans and 40 guesses with the bonds half made, and refined the lowest, which it also tried at 24 other places. Another learned potential climbed from 32 copies of the lowest tops. DFT tried 3 of the lowest paths, and a lower one may exist. Moves between sites and conformers are taken to be faster than the step. One calculator jumped between all these structures, which is the likely cause of any warning on its trajectory's energy.", "known_errors": ["Against 15 barriers of small molecules on Ru, Rh, Ir and NiAl, derived from measurements (three are those of functionals that match molecular beams, one of them RPBE), the mean absolute error was 0.41 eV (46% of the mean size) in rev-vdW-DF2, 0.50 (55%) in r²SCAN+rVV10, 0.35 (39%) in optB88-vdW and 0.16 (18%) in RPBE. On average rev-vdW-DF2 put the 7 from the gas 0.56 eV (77%) too low, the 5 splittings on the surface 0.29 eV (31%) too low and the 3 recombinations 0.28 eV (22%) too high. In rev-vdW-DF2, 29 differences between them of over 0.2 eV (0.87 on average) were 58% off, and 86% had the right sign. So rev-vdW-DF2 missed our pass mark (0.2 eV and 25%, with differences under 50% off and 85% right in sign). RPBE met it. Trends between faces are barely tested. No measured case had a halogen, a precursor or a large ligand, or was on Mo or a silicide.", "A random 162 steps were searched again on PET-MAD alone, about three times as hard and from another seed. In rev-vdW-DF2 its top was over 0.1 eV lower (about 14% of a typical barrier) in 24, and that much higher in 11. Only 10 of the lower ones were converged saddles that lead to the products, and those were at most 0.5 eV lower.", "As a test of the program alone, VASP made r²SCAN+rVV10 single points on the same structures for 1099 steps of smaller fragments without spin. Its barriers differed from our DFT code's by a mean 0.004 eV (0.6% of their mean size), and by at most 0.03."], "outcome": "The top is a saddle that was converged on DFT's forces, with a negative curvature along its mode. DFT relaxations from its two sides gave the structures before and after it. Those could stop at 0.05 eV/Å, so either may be a shelf and no true minimum.", "top_above_the_reactants_eV": {"rev-vdW-DF2": 0.77, "r²SCAN+rVV10": 0.91, "optB88-vdW": 0.72, "RPBE": 0.66, "range": "0.25 eV, 33% of their mean size (0.19 eV without RPBE)"}, "reaction_energy_eV": {"rev-vdW-DF2": 0.41, "r²SCAN+rVV10": 0.52, "optB88-vdW": 0.31, "RPBE": 0.11, "range": "0.41 eV, 121% of their mean size (0.21 eV without RPBE)", "signs": "agree"}, "rates": {"about": "By transition-state theory, at kT/h over the highest in free energy of the top and the two sides, with no tunnelling, diffusion or count of equivalent paths. Where two fragments meet, a constant is per site, and is to be multiplied by both coverages. The adsorbate's atoms vibrate harmonically on a rigid slab, with imaginary modes and those under 50 cm⁻¹ raised to that, which understates the entropy of what is loosely bound.", "°C": [200, 300, 400], "forward": {"rev-vdW-DF2_zero_point_change_to_the_top_eV": -0.07, "rev-vdW-DF2_prefactor_over_the_top_at_300_°C_per_s": "1.9e+13", "log10_rate_constant_per_s": {"rev-vdW-DF2": [5.7, 7.1, 8.1], "r²SCAN+rVV10": [4.2, 5.9, 7.0], "optB88-vdW": [6.2, 7.5, 8.4], "RPBE": [6.8, 8.0, 8.9], "range": [2.6, 2.1, 1.9], "range_without_RPBE": [2.0, 1.6, 1.4]}}, "backward": {"rev-vdW-DF2_zero_point_change_to_the_top_eV": -0.03, "rev-vdW-DF2_prefactor_over_the_top_at_300_°C_per_s": "1.0e+12", "log10_rate_constant_per_s": {"rev-vdW-DF2": [8.5, 9.1, 9.6], "r²SCAN+rVV10": [8.2, 8.8, 9.3], "optB88-vdW": [7.9, 8.6, 9.2], "RPBE": [6.4, 7.4, 8.1], "range": [2.1, 1.7, 1.5], "range_without_RPBE": [0.6, 0.5, 0.4]}}}, "in_rev-vdW-DF2": {"apart": {"CF3C(O)2CHC(O)O*": "O to 1 Cu (×2); C to 1 Cu (×2); O to 2 Cu (×2)", "O*": "O to 3 Cu", "CF3C(O)2CHCO*": "O to 2 Cu (×2)"}, "along_the_path": {"before": {"eV_against_the_top_on_the_structures_mesh": -0.71, "parting_C2–O3_Å": 1.3, "bonded": "O to 1 Cu (×2); C to 1 Cu; O to 2 Cu (×2)"}, "top": {"eV_against_the_top_on_the_structures_mesh": 0.0, "parting_C2–O3_Å": 2.04, "bonded": "O to 3 Cu; C to 1 Cu; O to 2 Cu (×2)"}, "after": {"eV_against_the_top_on_the_structures_mesh": -0.21, "parting_C2–O3_Å": 2.83, "bonded": "O to 3 Cu; C to 1 Cu; O to 2 Cu (×2)"}}, "at_the_top": {"bonds_to_the_slab_Å": {"O3–Cu(s)": [1.92, 1.96, 1.97], "C4–Cu(s)": [2.08], "O7–Cu(s)": [1.99, 2.16], "O8–Cu(s)": [1.99, 2.1]}, "own_bonds_Å": {"O1–C2": 1.16, "C2–C4": 1.41, "C4–C6": 1.55, "C6–O7": 1.4, "C6–O8": 1.41, "C6–C9": 1.56, "C9–F10": 1.36, "C9–F11": 1.35, "C9–F12": 1.35}, "bader_charge_e": -2.07, "bader_charges_e": {"O1": -1.06, "C2": 1.08, "O3": -0.96, "C4": -0.08, "C6": 1.05, "O7": -1.04, "O8": -1.04, "C9": 1.76, "F10": -0.63, "F11": -0.63, "F12": -0.63}, "work_function_eV": {"clean": 5.04, "with_it": 5.64}, "d_band_centre_of_the_bonded_atoms_when_clean_eV": -2.45, "largest_move_of_a_slab_atom_Å": 0.18, "wavenumbers_cm-1": "255i 51 57 68 80 98 137 178 183 217 277 308 334 358 378 416 425 458 507 528 558 576 663 675 733 787 905 973 1001 1010 1098 1117 1191 1224 1976 3030", "structure_Å": "O1 0.00 0.00 2.95; C2 -0.01 -1.03 2.41; O3 -1.67 -1.02 1.23; C4 0.61 -2.24 2.04; H5 0.05 -3.12 2.35; C6 2.15 -2.30 2.23; O7 2.76 -1.17 1.67; O8 2.63 -3.47 1.62; C9 2.58 -2.39 3.73; F10 2.00 -3.46 4.33; F11 2.20 -1.28 4.41; F12 3.91 -2.51 3.85; Cu(s) -1.87 -2.50 0.03; Cu(s) -3.08 -0.15 0.17; Cu(s) -0.49 -0.09 -0.04; Cu(s) 0.64 -2.40 -0.03; Cu(s) 3.47 -2.40 0.03; Cu(s) 2.07 -0.18 0.09; Cu(s) 2.02 -4.61 0.11"}}, "notes": ["Whatever has over nine atoms other than H is in a wider cell than the rest. Each energy is taken against its own cell's clean slab."], "run_times": ["a search for a fragment's poses with the learned potential PET-MAD (112 atoms): 1,141 s on 16 vCPUs (AMD EPYC).", "a search for a step's saddles with the learned potential PET-MAD (112 atoms): 1,465 s on 16 vCPUs (Intel Xeon).", "rev-vdW-DF2 search for a saddle and its ends in our DFT code, with the learned potential PET-MAD choosing the steps (112 atoms): 2,427 s on 16 vCPUs (Intel Xeon).", "rev-vdW-DF2 relaxation of a slab in our DFT code (100 atoms): 52 s on 16 vCPUs (AMD EPYC).", "rev-vdW-DF2 single point on a slab in our DFT code, with a search for lower electronic states, 3 runs (100 to 112 atoms): 39 to 812 s each on 16 vCPUs (AMD EPYC, Intel Xeon).", "r²SCAN+rVV10 single point on a slab in our DFT code, with a search for lower electronic states, 2 runs (100 to 112 atoms): 264 to 282 s each on 16 vCPUs (AMD EPYC).", "optB88-vdW single point on a slab in our DFT code, with a search for lower electronic states, 2 runs (100 to 112 atoms): 194 to 218 s each on 16 vCPUs (Intel Xeon).", "RPBE single point on a slab in our DFT code, with a search for lower electronic states, 2 runs (100 to 112 atoms): 118 to 254 s each on 16 vCPUs (Intel Xeon).", "searches for saddles and their ends with a learned potential, and not DFT (112 atoms): 25 s on one shared H100.", "rev-vdW-DF2 force constants of an adsorbate by finite differences in our DFT code, 2 runs (112 atoms): 1,685 to 3,688 s each on 16 vCPUs (Intel Xeon)."]}